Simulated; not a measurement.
{"formula": "K3BiBr6", "space_group": "P2_1/c", "property": "refractive index and optical absorption", "method": {"name": "r²SCAN+rVV10 by independent particles, moved to HSE06's gap, without excitons, local fields, phonons or spin–orbit coupling", "program": "dft", "known_error": "In our tests on 54 crystals with direct gaps over 1.2 eV, it missed the refractive index measured below the gap by 3% on average, while Abbe numbers were about a quarter too high, and absorption near the edge was often only half the measured."}, "notes": ["The onsets share the error of HSE06's gap. In our tests on 56 compounds of Tl, Pb or Bi, HSE06 without spin–orbit coupling missed the measured gap by 0.5 eV on average, and was usually too wide.", "Coordinates of k are in the reciprocal axes of the conventional cell.", "The remaining notes are on the crystal's structure and ground state.", "Without spin–orbit coupling, the gap in r²SCAN+rVV10 of a compound of Pb, Bi or Po can be far wider than the real one, as it is in PbTe and Bi₂Te₃.", "With spin–orbit coupling a gap in r²SCAN+rVV10 is usually too narrow, so it needn't be nearer the real one than the gap without."], "caution": "Some of these results are doubtful; see the notes after them.", "structure": {"cell": {"a": 7.556, "b": 8.419, "c": 13.155, "beta": 122.73}, "sites": [["K", "2a", 0, 0, 0], ["K", "4e", 0.204, 0.0971, 0.7451], ["Bi", "2d", 0.5, 0, 0.5], ["Br", "4e", 0.1279, 0.1705, 0.4397], ["Br", "4e", 0.2687, 0.707, 0.4244], ["Br", "4e", 0.4095, 0.0576, 0.2621]], "relaxed_in": "r²SCAN+rVV10", "starting_structure": "a calculated one from the Open Quantum Materials Database"}, "values": {"refractive_index_at_long_wavelengths": 1.88, "electronic_permittivity": 3.55, "refractive_index_at_589_nm": 1.95, "birefringence_at_long_wavelengths": 0.009, "birefringence_at_589_nm": 0.01, "abbe_number": 17, "onset_of_direct_absorption_at_1_per_μm_eV": 4.51, "onset_above_band_gap_eV": 0.07, "onset_of_direct_absorption_at_10_per_μm_eV": 4.58, "direct_absorption_at_589_nm_per_μm": 0, "efficiency_of_an_ideal_solar_cell_0.5_μm_thick_by_direct_absorption_percent": 0.0}, "ground_state": {"method": "r²SCAN+rVV10", "program": "dft", "energy_above_hull_meV_per_atom": 17, "magnetic_order": "none"}, "notes_on_the_results": {"notes": ["Every transition is moved up by 0.47 eV, which makes the least direct gap 4.51 eV, as in HSE06. The band gap in HSE06 is 4.44 eV, and without phonons nothing is absorbed between the two.", "The transition across r²SCAN+rVV10's least direct gap, at the zone-boundary point k = (0.5, 0, 0), is allowed: its Kane energy 2|p|²/m is 1.27 eV, as a mean over polarisations. Several states lie at each end, and the Kane energy is summed over those at one end.", "The polarisations' onsets lie close together: their spread, from where one reaches 1 per μm to where all do, is 0.01 eV.", "Up to 12 eV, the mean ε₂, smoothed by 0.1 eV, has peaks of 7.5 at 4.9 eV, 9.5 at 5.8 eV and 4.4 at 8.8 eV.", "Spin–orbit coupling, which is left out, narrows the least direct gap by 1.09 eV, and may move the onsets by as much."]}, "run_times": {"this_property": ["HSE06 single point with band energies (20 atoms, 8 k-points, bands at 4 k-points): 36 s on 16 vCPUs (Intel Xeon).", "r²SCAN+rVV10 single point with independent-particle optics (20 atoms, 24 k-points, 12-point k-mesh for the optics, 204 bands, k·p interpolation between the k-points): 36 s on 16 vCPUs (Intel Xeon).", "r²SCAN+rVV10 single point with independent-particle optics (20 atoms, 24 k-points, 1 k-point for the optics, 56 empty bands): 33 s on 16 vCPUs (Intel Xeon).", "Together these used 28 vCPU-minutes."]}}